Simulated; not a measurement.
{"formula": "Cs2Zn3Se4", "space_group": "Ibam", "property": "refractive index and optical absorption", "method": {"name": "r²SCAN+rVV10 by independent particles, moved to HSE06's gap, without excitons, local fields, phonons or spin–orbit coupling", "program": "dft", "known_error": "In our tests on 54 crystals with direct gaps over 1.2 eV, it missed the refractive index measured below the gap by 3% on average, while Abbe numbers were about a quarter too high, and absorption near the edge was often only half the measured."}, "notes": ["The onsets share the error of HSE06's gap. In our tests on 150 semiconductors to which it gave 1 to 4 eV, HSE06 missed the measured gap by 0.3 eV on average, and was up to about 1 eV too narrow in ionic ones.", "The remaining notes are on the crystal's structure and ground state.", "The gap in r²SCAN+rVV10 is typically 20 to 30% too narrow, by our tests."], "caution": "Some of these results are doubtful; see the notes after them.", "structure": {"cell": {"a": 6, "b": 11.759, "c": 14.313}, "sites": [["Cs", "8j", 0.2314, 0.3795, 0], ["Zn", "4a", 0, 0, 0.25], ["Zn", "8g", 0, 0.2714, 0.25], ["Se", "16k", 0.2237, 0.1318, 0.1528]], "relaxed_in": "r²SCAN+rVV10", "starting_structure": "a guess, made by putting other elements into another crystal's structure, and relaxing or resizing it with learned potentials"}, "values": {"refractive_index_at_long_wavelengths": 2.25, "electronic_permittivity": 5.07, "refractive_index_at_589_nm": 2.36, "refractive_index_at_589_nm_by_polarisation": {"along a": 2.39, "along b": 2.38, "along c": 2.31}, "birefringence_at_long_wavelengths": 0.062, "birefringence_at_589_nm": 0.075, "abbe_number": 15, "onset_of_direct_absorption_at_1_per_μm_eV": 3.41, "onset_above_band_gap_eV": 0.03, "onset_of_direct_absorption_at_10_per_μm_eV": 4.26, "direct_absorption_at_589_nm_per_μm": 0, "efficiency_of_an_ideal_solar_cell_0.5_μm_thick_by_direct_absorption_percent": 1.6}, "ground_state": {"method": "r²SCAN+rVV10", "program": "dft", "energy_above_hull_meV_per_atom": 0, "magnetic_order": "none"}, "notes_on_the_results": {"notes": ["Every transition is moved up by 0.49 eV, which makes the least direct gap 3.38 eV, as in HSE06. That is also its band gap.", "The transition across r²SCAN+rVV10's least direct gap, at Γ, is allowed: its Kane energy 2|p|²/m is 9.89 eV, as a mean over polarisations (9.6 along a, 10 along b and 9.9 along c). That is summed over the 3 transitions within about 0.03 eV of the lowest.", "The polarisations' onsets lie close together: their spread, from where one reaches 1 per μm to where all do, is 0.03 eV.", "Up to 10 eV, the mean ε₂, smoothed by 0.1 eV, has peaks of 8.3 at 5.2 eV and 7.4 at 7.3 eV.", "Spin–orbit coupling, which is left out, narrows the least direct gap by 0.15 eV, and may move the onsets by as much."]}, "run_times": {"this_property": ["HSE06 single point with band energies (18 atoms, 24 k-points, bands at 4 k-points): 21 s on 32 vCPUs (Intel Xeon).", "r²SCAN+rVV10 single point with independent-particle optics (18 atoms, 45 k-points, 208 bands, k·p interpolation between the k-points): 3.6 min on 4 vCPUs (Intel Xeon).", "r²SCAN+rVV10 single point with independent-particle optics (18 atoms, 45 k-points, 1 k-point for the optics, 39 empty bands): 1.8 min on 4 vCPUs (Intel Xeon).", "Together these used 33 vCPU-minutes."]}}